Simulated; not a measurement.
{"formula": "NaFe3Al6Si6O21(BO3)3F", "space_group": "R3m", "property": "Bader charges", "method": {"name": "r²SCAN+U (U = 2.5 eV on Fe), with Bader's analysis of the density", "program": "our DFT code", "known_error": "In our tests on over 100 crystals, our DFT code's and VASP's mean charges of an element differed by 0.01 e in the median, and by about 0.3 e at most, in perchlorates, where our DFT code's match a calculation with all the electrons."}, "notes": ["Sites are numbered by element in the order of the structure's list, and are given only where an element's atoms differ by 0.05 e or more.", "A Bader charge is not an oxidation state: in a salt it's usually smaller, and in an alloy it also counts how the atoms share the space.", "Our own script averages the atoms' charges, and gives any maximum of the density on a bond between two like atoms of a non-metal or metalloid to those atoms.", "The remaining notes are on the crystal's structure and ground state.", "In our tests on oxides, the gap in r²SCAN with a U missed measured ones by 0.5 eV on average, and was about as often too wide as too narrow.", "r²SCAN+U can choose the wrong magnetic order, or give one to a crystal that really has none."], "caution": "The crystal's structure or ground state is in some doubt; see the notes after the results.", "structure": {"cell": {"a": 15.879, "c": 7.199}, "sites": [["Na", "3a", 0, 0, 0.0031], ["Fe", "9b", 0.0687, 0.9313, 0.604], ["Al", "18c", 0.0338, 0.4076, 0.2804], ["Si", "18c", 0.0007, 0.1919, 0.2194], ["B", "9b", 0.2226, 0.7774, 0.4327], ["O", "9b", 0.0907, 0.9093, 0.1373], ["O", "9b", 0.1335, 0.8665, 0.6949], ["O", "9b", 0.2393, 0.7607, 0.8092], ["O", "9b", 0.2726, 0.7274, 0.403], ["O", "18c", 0.0047, 0.1939, 0.4434], ["O", "18c", 0.0465, 0.3808, 0.8091], ["O", "18c", 0.1235, 0.3967, 0.4448], ["F", "3a", 0, 0, 0.4463]], "relaxed_in": "r²SCAN+U (U = 2.5 eV on Fe)", "starting_structure": "a calculated one from the Materials Project"}, "values": {"mean_charges_e": {"Na": 0.91, "Fe": 1.95, "Al": 2.6, "Si": 3.34, "B": 2.44, "O": -1.63, "F": -0.82}, "charges_of_unlike_sites_e": {"O1": -1.69, "O2": -1.46, "O3": -1.69, "O4": -1.5, "O5": -1.61, "O6": -1.69, "O7": -1.68}, "mean_basin_volumes_Å3": {"Na": 9.0, "Fe": 7.9, "Al": 3.2, "Si": 2.7, "B": 1.4, "O": 14.5, "F": 13.8}}, "ground_state": {"method": "r²SCAN+U", "program": "our DFT code", "energy_above_hull_meV_per_atom": 14, "magnetic_order": "ferrimagnetic", "kind_of_order_is_decided_in_this_method": false}, "notes_on_the_results": {"notes": ["The remaining notes are on the crystal's structure and ground state.", "The magnetic order is undecided, since the lowest states are too close to rank with confidence.", "A non-collinear magnetic order, of which none was calculated, is likely to be lower."]}, "run_times": {"this_property": ["Our DFT code, r²SCAN+U single point with Bader charges (50 atoms, 128 k-points, spin-polarised): 3.6 min on 16 vCPUs (AMD EPYC)."]}}